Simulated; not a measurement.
{"formula": "C4H8Br4Si", "space_group": "P-42_1c", "property": "band gap", "method": {"name": "HSE06, without phonons or spin–orbit coupling, but for the values that name the coupling", "program": "dft", "known_error": "In our tests on crystals of molecules or rare-gas atoms, HSE06's gap was 2 to 4.6 eV narrower than our G₀W₀'s and 3.8 narrower than one measured band gap, though 0.3 above one edge of absorption."}, "notes": ["HSE06's band edges were sought on its k-mesh, at points where the ground state's bands lie at or near their edges, and where its own levels pointed to a narrower gap. So a place that symmetry doesn't fix is usually taken from those bands, and is only rough.", "Coordinates of k are in the reciprocal axes of the conventional cell."], "structure": {"cell": {"a": 8.61, "c": 6.714}, "sites": [["Si", "2a", 0, 0, 0], ["C", "8e", 0.0969, 0.1501, 0.1592], ["H", "8e", 0.0194, 0.2015, 0.2692], ["H", "8e", 0.1518, 0.2415, 0.0721], ["Br", "8e", 0.055, 0.733, 0.6876]], "relaxed_in": "r²SCAN+rVV10", "starting_structure": "a measured one from the Crystallography Open Database"}, "values": {"band_gap_eV": 5.48, "gap_type": "indirect, but nearly direct", "valence_top_at": "near k = (0.43, 0, 0.29)", "conduction_bottom_at": "near k = (0, 0, 0.36)", "least_direct_gap_eV": 5.51, "least_direct_gap_at": "near k = (0, 0, 0.36)", "band_gap_with_spin_orbit_eV": 5.43}, "ground_state": {"method": "r²SCAN+rVV10", "program": "dft", "energy_above_hull_meV_per_atom": 270, "band_gap_eV": 4.52, "magnetic_order": "none"}, "notes_on_the_results": {"notes": ["The gap with spin–orbit coupling is HSE06's, less the 0.05 eV that the coupling takes from the gap in r²SCAN on this structure."]}, "run_times": {"this_property": ["HSE06 single point with band energies (34 atoms, 3×3×3 k-mesh, bands at 8 k-points): 50 s on 16 vCPUs (Intel Xeon).", "r²SCAN single point, 2 runs (34 atoms): 16 s (24 k-points) and 31 s (72 k-points) on 4 vCPUs (Intel Xeon).", "r²SCAN single point with band energies, 2 runs (34 atoms, 24 k-points): 7 s (bands at 34 k-points) and 7 s (bands at 33 k-points) on 16 vCPUs (AMD EPYC).", "r²SCAN+SOC single point with band energies (34 atoms, 24 k-points, with a search for the band edges over many further k-points): 39 s on 16 vCPUs (AMD EPYC).", "Together these used 31 vCPU-minutes.", "Of these, the runs added for a study of the band edges with spin–orbit coupling (methods run: r²SCAN, r²SCAN+SOC) used 17 vCPU-minutes.", "A calculation may also rest on runs that weren't added for it."]}}